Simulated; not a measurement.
{"formula": "CsYHgSe3", "space_group": "Cmcm", "property": "relaxed structure and formation energy", "method": {"name": "r²SCAN+rVV10", "program": "dft", "known_error": "On compounds with a large volume per atom in our tests, it missed measured formation enthalpies by 0.06 eV per atom and volumes by 1.7% on average. Its competing phases and elements may have used one too. Put on one zero, their energies agreed within 0.13 meV per atom in nine of ten, but about one magnetic run in fifty ended in another state."}, "notes": ["A learned potential took the relaxation's first steps, and DFT finished it. No distortion of lower symmetry was looked for, except any that an order of spins or orbitals brings, so the crystal may be unstable against one.", "The values with spin–orbit coupling rest on a further run, with no atom moved. All the others leave it out.", "The hull is built from a list of measured and predicted phases of these elements, in the same method. Most of those were relaxed by a learned potential and then loosely by DFT, which in a few left the potential's cell as it was.", "In our tests the cohesive energies of 22 transition metals missed by 0.4 eV per atom on average, and a compound carries its elements' errors in proportion.", "A label such as Se1 counts that element's sites, in the structure's order.", "Our list of phases has no other structure of this formula, so none was compared.", "The gap in r²SCAN+rVV10 is typically 20 to 30% too narrow, by our tests."], "values": {"formation_energy_eV_per_atom": -1.465, "energy_above_hull_meV_per_atom": 0, "cohesive_energy_eV_per_atom": 3.79, "band_gap_eV": 1.84, "gap_is_direct": true, "least_direct_gap_eV": 1.84, "density_g_per_cm3": 5.91, "volume_Å3_per_atom": 30.87, "magnetic_order": "none", "formation_energy_with_spin_orbit_eV_per_atom": -1.473, "band_gap_with_spin_orbit_eV": 1.76, "least_direct_gap_with_spin_orbit_eV": 1.76, "dimensions_of_bonding": 3, "is_polar": false, "nearest_neighbours_Å": {"Hg–Se": 2.59, "Y–Se": 2.9, "Cs–Se": 3.6}, "neighbours": {"Cs": "8 Se (2 at 3.60, 2 at 3.74 and 4 at 3.79 Å)", "Y": "6 Se (4 at 2.90 and 2 at 2.92 Å) [YSe₆ octahedron, angles 86 to 94°]", "Hg": "4 Se (2 at 2.59 and 2 at 2.73 Å) [HgSe₄ tetrahedron, angles 102 to 127°]", "Se1": "2 Hg at 2.73 Å, 2 Y at 2.92 Å and 2 Cs at 3.60 Å", "Se2": "1 Hg at 2.59 Å, 2 Y at 2.90 Å and 3 Cs (1 at 3.74 and 2 at 3.79 Å)"}, "shortest_distances_of_other_pairs_Å": {"Y–Hg": 3.57, "Cs–Hg": 3.91}, "lowest_mixture_of_other_formulas": [{"formula": "Cs2Hg3Se4", "space_group": "Ibam", "share_of_atoms": 0.5, "formation_energy_eV_per_atom": -0.754, "structure_is_from": "the Materials Project"}, {"formula": "CsY3Se5", "space_group": "Pnma", "share_of_atoms": 0.5, "formation_energy_eV_per_atom": -2.151, "structure_is_by_analogy": true}], "energy_above_that_mixture_meV_per_atom": -12}, "measured": ["Measured at 153 K: a = 4.223 Å, b = 15.839 Å and c = 10.997 Å (Mitchell et al., Inorganic Chemistry, 2003; COD 4313795). The relaxed volume is 0.7% larger. In the measured cell, the relaxed fractional coordinates put every atom within 0.03 Å of its measured place.", "The measured band gap is 2.54 eV, for light travelling along the 11.0 Å axis, at an unstated temperature, by optical absorption, on a single crystal, taken here to be of the form with space group Cmcm (Mitchell et al., Inorganic Chemistry, 2003).", "A measured gap includes the effects of vibrations and of spin–orbit coupling, which usually narrow it, and an optical one is lower again by the exciton's binding. Where the gap is indirect, a value that isn't said to be direct or indirect may be the lowest direct gap.", "Measured: band gap 2.54 eV (orthorhombic, single crystal, (001) face, measured on (001) crystal face).", "Measured: density 5.954 g/cm³ (orthorhombic, single crystal, 153 K, calculated from X-ray cell).", "Measured: density 5.954 g/cm³ (orthorhombic, calculated from X-ray cell).", "Measured: optical gap 2.54 eV (orthorhombic, single crystal, (001) face).", "Measured: volume 30.65 Å³/atom (153 K, diffraction)."], "structure": {"cell": {"a": 4.237, "b": 15.836, "c": 11.044}, "sites": [["Cs", "4c", 0, 0.2563, 0.25], ["Y", "4a", 0, 0, 0], ["Hg", "4c", 0, 0.549, 0.25], ["Se", "4c", 0, 0.9401, 0.25], ["Se", "8f", 0, 0.3777, 0.5401]], "relaxed_in": "r²SCAN+rVV10", "before_relaxation": {"source": "a measured one from the Crystallography Open Database", "space_group": "Cmcm", "cell": {"a": 4.223, "b": 15.839, "c": 10.997}, "sites": [["Cs", "4c", 0, 0.2563, 0.25], ["Y", "4a", 0, 0, 0], ["Hg", "4c", 0, 0.5472, 0.25], ["Se", "4c", 0, 0.9399, 0.25], ["Se", "8f", 0, 0.3784, 0.5416]]}}, "notes_on_the_results": {"notes": ["Through its 6 Se, Y shares edges with 2 Y and 4 Hg, and corners with 2 Y (Y–Se–Y 142°). Through its 4 Se, Hg shares edges with 4 Y, and corners with 2 Hg (Hg–Se–Hg 102°). That count leaves out Cs.", "The formation energy is relative to bcc Cs, hcp Y (ferromagnetic in r²SCAN+rVV10, unlike the real metal; the moments lower that metal by about 40 meV per Y atom), solid Hg and trigonal Se.", "The relaxed crystal is itself among the listed phases, one from the Materials Project, and the Materials Project or the COD lists a sample in its space group.", "No moments survive from a start with parallel spins.", "The band gap is direct, at Γ."]}, "run_times": {"relaxation_and_ground_state": ["r²SCAN+rVV10 single point, 3 runs (12 atoms): from 8 s (20 k-points) to 14 s (120 k-points) on 4 vCPUs (AMD EPYC), summing to 35 s.", "r²SCAN+rVV10 relaxation (12 atoms, 24 k-points, 6 steps): 15 s on 4 vCPUs (AMD EPYC).", "r²SCAN+rVV10 single point with band energies (12 atoms, 24 k-points, bands at 49 k-points): 11 s on 16 vCPUs (AMD EPYC).", "r²SCAN+rVV10 single point with band energies (12 atoms, 24 k-points, bands at 4 k-points): 11 s on 4 vCPUs (AMD EPYC).", "r²SCAN+rVV10+SOC single point with band energies (12 atoms, 20 k-points, bands at 8 k-points): 24 s on 16 vCPUs (AMD EPYC).", "Together these used 13 vCPU-minutes."]}}